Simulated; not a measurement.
{"formula": "Sc2Ni9Sn", "space_group": "P4/mmm", "property": "Bader charges", "method": {"name": "r²SCAN, with Bader's analysis of the density", "program": "our DFT code", "known_error": "In our tests on over 100 crystals, our DFT code's and VASP's mean charges of an element differed by 0.01 e in the median, and by about 0.3 e at most, in perchlorates, where our DFT code's match a calculation with all the electrons."}, "notes": ["Sites are numbered by element in the order of the structure's list, and are given only where an element's atoms differ by 0.05 e or more.", "A Bader charge is not an oxidation state: in a salt it's usually smaller, and in an alloy it also counts how the atoms share the space.", "Our own script averages the atoms' charges, and gives any maximum of the density on a bond between two like atoms of a non-metal or metalloid to those atoms.", "Electrons between the atoms, as in an electride, count as an atom's unless the density has a maximum there.", "The values leave out spin–orbit coupling."], "caution": "The crystal's structure or ground state is in some doubt; see the notes after the results.", "values": {"mean_charges_e": {"Sc": 1.51, "Ni": -0.4, "Sn": 0.57}, "charges_of_unlike_sites_e": {"Ni1": -0.21, "Ni2": -0.51, "Ni3": -0.48, "Ni4": -0.35}, "mean_basin_volumes_Å3": {"Sc": 9.3, "Ni": 12.9, "Sn": 14.7}}, "structure": {"cell": {"a": 3.688, "c": 10.982}, "sites": [["Sc", "2g", 0, 0, 0.3341], ["Ni", "1c", 0.5, 0.5, 0], ["Ni", "2e", 0, 0.5, 0.5], ["Ni", "2h", 0.5, 0.5, 0.3314], ["Ni", "4i", 0, 0.5, 0.1667], ["Sn", "1a", 0, 0, 0]], "relaxed_in": "r²SCAN", "starting_structure": "a calculated one from the Alexandria database"}, "ground_state": {"method": "r²SCAN", "program": "our DFT code", "energy_above_hull_meV_per_atom": 41, "magnetic_order": "ferromagnetic", "kind_of_order_is_decided_in_this_method": false}, "notes_on_the_results": {"notes": ["The remaining notes are on the crystal's structure and ground state.", "The magnetic order is undecided, since the lowest states are too close to rank with confidence. DFT often gives a metal weak moments that the real one lacks, so this one's may not be real."]}, "run_times": {"this_property": ["Our DFT code, r²SCAN single point with Bader charges (12 atoms, 784 k-points, spin-polarised): 1.7 min on 16 vCPUs (Intel Xeon)."]}}